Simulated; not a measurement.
{"formula": "CsLi2Ca2Br7", "space_group": "I4/mmm", "property": "electric field gradients and quadrupole couplings", "method": {"name": "r²SCAN+rVV10", "program": "dft", "known_error": "In our tests on 74 crystals, 83 quadrupole couplings of various elements lay typically 10% from the measured ones, and within 25% four times in five, though small ones can be far off."}, "notes": ["The gradients are for atoms at rest. Vzz is the tensor's principal value of largest size. A coupling is the size of eQVzz/h, for the isotope's tabulated quadrupole moment Q (Stone, IAEA, INDC(NDS)-0833, 2021). A site's number counts its element's sites in the structure's order.", "The remaining notes are on the crystal's structure and ground state.", "The gap of a halide in r²SCAN+rVV10 is typically 25 to 35% too narrow, by our tests."], "structure": {"cell": {"a": 5.662, "c": 22.386}, "sites": [["Cs", "2a", 0, 0, 0], ["Li", "4d", 0, 0.5, 0.25], ["Ca", "4e", 0, 0, 0.3741], ["Br", "2b", 0, 0, 0.5], ["Br", "4e", 0, 0, 0.2477], ["Br", "8g", 0, 0.5, 0.1259]], "relaxed_in": "r²SCAN+rVV10", "starting_structure": "a calculated one from the Alexandria database"}, "values": {"sites": {"Cs": {"Vzz_1e21_V_per_m2": -1.09, "asymmetry": 0.0, "isotope": "133Cs", "quadrupole_coupling_size_MHz": 0.091, "highest_NQR_line_MHz": 0.019}, "Li": {"Vzz_1e21_V_per_m2": -0.026, "asymmetry": 0.0, "isotope": "7Li", "quadrupole_coupling_size_MHz": 0.025, "highest_NQR_line_MHz": 0.012}, "Ca": {"Vzz_1e21_V_per_m2": -0.48, "asymmetry": 0.0, "isotope": "43Ca", "quadrupole_coupling_size_MHz": 0.477, "highest_NQR_line_MHz": 0.102}, "Br1": {"Vzz_1e21_V_per_m2": 6.86, "asymmetry": 0.0, "Vzz_axis": "along c (towards a neighbouring Ca)", "isotope": "79Br", "quadrupole_coupling_size_MHz": 51.2, "highest_NQR_line_MHz": 25.6}, "Br2": {"Vzz_1e21_V_per_m2": -4.61, "asymmetry": 0.0, "Vzz_axis": "along c (towards a neighbouring Ca)", "isotope": "79Br", "quadrupole_coupling_size_MHz": 34.4, "highest_NQR_line_MHz": 17.2}, "Br3": {"Vzz_1e21_V_per_m2": -9.06, "asymmetry": 0.66, "Vzz_axis": "at right angles to c", "isotope": "79Br", "quadrupole_coupling_size_MHz": 67.6, "highest_NQR_line_MHz": 36.2}}}, "ground_state": {"method": "r²SCAN+rVV10", "program": "dft", "energy_above_hull_meV_per_atom": 18, "magnetic_order": "none"}, "notes_on_the_results": {"notes": ["By Löwdin's projections, Br1's p orbital along the axis of Vzz holds 1.79 electrons, and the two across it 1.85 each on average; Br2's p orbital along the axis of Vzz holds 1.87 electrons, and the two across it 1.88 each on average; Br3's p orbital along the axis of Vzz holds 1.89 electrons, and the two across it 1.82 each on average. These counts move charge from anions to cations, so they compare only between sites with like neighbours, and to about 0.03 electron. In our tests an imbalance of under 0.2 electron followed the gradient poorly."]}, "run_times": {"this_property": ["r²SCAN+rVV10 single point with electric field gradients (12 atoms, 100 k-points): 29 s on 4 vCPUs (Intel Xeon).", "r²SCAN+rVV10 single point (12 atoms, 100 k-points): 26 s on 4 vCPUs (Intel Xeon).", "Together these used 3.7 vCPU-minutes."]}}